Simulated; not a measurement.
{"formula": "Y8NTe3S3", "space_group": "R-3m", "property": "plasma frequency and Fermi velocity", "method": {"name": "r²SCAN+rVV10", "program": "The DFT code and BoltzTraP2 26.3.1", "known_error": "In our tests on 28 metals, its plasma frequencies missed the measured ones by 13% in the median and were mostly too high, most of all in the magnets Fe and FeSn, at 1.7 and 2.6 times the measured."}, "notes": ["BoltzTraP2 interpolated the bands from 489 irreducible k-points. The sums over the Fermi surface are at 300 K, without spin–orbit coupling. The plasma frequency is Drude's, unscreened. All electrons are taken to have one mean free path λ, which isn't calculated. Correlations that make electrons heavier are left out."], "values": {"plasma_frequency_eV": 2.19, "rms_fermi_velocity_1e5_m_per_s": 3.46, "resistivity_times_mean_free_path_1e-16_ohm_m2": 38.8, "lowest_plasma_frequency_eV": 1.07, "highest_plasma_frequency_eV": 2.57, "resistivity_times_mean_free_path_along_best_axis_1e-16_ohm_m2": 28.5, "resistivity_times_mean_free_path_along_worst_axis_1e-16_ohm_m2": 139}, "structure": {"cell": {"a": 7.923, "c": 20.756}, "sites": [["Y", "6c", 0, 0, 0.2665], ["Y", "18h", 0.1519, 0.8481, 0.0645], ["N", "3a", 0, 0, 0], ["Te", "9d", 0.5, 0, 0.5], ["S", "9e", 0.5, 0, 0]], "relaxed_in": "r²SCAN+rVV10", "starting_structure": "a calculated one from the Alexandria database"}, "ground_state": {"method": "r²SCAN+rVV10", "program": "dft", "energy_above_hull_meV_per_atom": 123, "magnetic_order": "none"}, "notes_on_the_results": {"notes": ["The plasma frequency is 2.57 eV in the ab plane and 1.07 along c, with a root mean square of 2.19. On their own k-mesh, these sums have 0.38 states per eV and atom at the Fermi level.", "The resistivity times λ is 28.5 × 10⁻¹⁶ Ω m² in the ab plane and 139 along c, with a harmonic mean of 38.8."]}, "run_times": {"this_property": ["r²SCAN+rVV10 single point with band energies, 7 runs (15 atoms, 5×5×5 k-mesh): from 14 s (bands at 32 k-points) to 46 s (bands at 489 k-points) on 16 vCPUs (Intel Xeon), summing to 3.6 min.", "BoltzTraP2, band interpolation and Boltzmann transport, 4 runs (15 atoms, 6 bands): from 2 s (32 irreducible k-points) to 3 s (489 irreducible k-points) on 4 vCPUs (AMD EPYC), summing to 9 s.", "Together these used 58 vCPU-minutes."]}}